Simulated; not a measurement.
{"material": "ScGa₂ on InAlP₂(110)", "family": "metallic compounds on III–V and II–VI semiconductors", "design": {"semiconductor": "InAlP2", "face": "(110)", "contact": "ScGa2"}, "name": "ScGa₂ on InAlP₂(110)", "semiconductor": "InAlP2", "semiconductor_face": "(110)", "contact": "ScGa2", "contact_structure": "relaxed from COD 1523235", "contact_space_group": "Imma", "spin": "none, so any magnetic order is left out", "terminating_element": null, "segregated_element": null, "method": "Periodic cells of alternating semiconductor and contact, each with two interfaces and its own orientation of the contact, which takes the strain. The learned potential PET-MAD chose each cell's endings and arrangement. Our DFT code then relaxed all but the semiconductor's middle in r²SCAN (PAW, 480 eV). A barrier joins r²SCAN's Fermi level to the bulk's HSE06 band edges through the electrostatic potential in that middle, with spin–orbit coupling in the valence edge. It and the interface energy are means of the cell's two interfaces. The interface energy is against the bulk semiconductor and the strained contact, whose strain energy is the learned potential's, at the chemical potentials given, which are in the middle of any range that is left free, and against the pure element for any added atoms. That with no reservoir has each cell at the potentials that favour it least, of those that the two crystals allow with the difference between the two mixed elements held as given. A relaxation has settled once its forces are under 0.12 eV/Å and the next step promises under 0.03 eV, or once they are under 0.35 eV/Å and two steps have gained under 0.03 eV.", "check_against_measurements": {"summary": "This method failed its comparison with measurements on such contacts. Against 47 published barriers of cleanly laid contacts on III–V crystals, nearly all pure metals and two on an antimony-covered face, it was 0.30 eV off (root mean square), and 0.19 eV too low on average. The difference between two contacts on one crystal was 0.22 eV off, which is worse than the 0.17 eV of predicting none, though the difference between two semiconductors under one metal did beat that. These compounds, the ordered alloys and interface energies are unchecked. So these values are this method's, and aren't known to be a real contact's.", "properties": {}}, "notes": ["every interface is clean and at 0 K; the search lets the outer 3 to 4 Å of each crystal mix, which for a reactive metal can take up most or all of the contact, as that may be only 11 Å thick", "the search is short and can miss the lowest arrangement, and the barriers have no image lowering or band bending", "the k-mesh is shifted to leave out the zone's centre, so states at a band's very edge aren't sampled; a negative barrier means that the Fermi level lies in the band, and its size is rough", "VASP supplied the band edges' small steps from the k-mesh to the true extrema, and the spin–orbit shift", "the two mixed elements' chemical potentials differ as the energies of formation of InP and AlP do, or as nearly as the contact allows", "InAlP₂ is an ordered crystal, which stands for the alloy with equal parts"], "caution": "Some of these results are doubtful; see the notes after them.", "electron_barrier_eV": 0.92, "hole_barrier_eV": 1.31, "hse06_band_gap_eV": 2.23, "interface_energy_J_per_m2": 0.49, "interface_energy_with_no_reservoir_J_per_m2": 1.03, "values_are": "means over the cells", "cells_without_a_result": 0, "barrier_standard_error_eV": 0.07, "barrier_standard_error_is": "from the 0.14 eV by which such a contact's cells usually scatter", "chemical_potentials_against_the_elements_eV": {"In": -0.36, "Al": -1.1, "P": -0.36, "Sc": -0.96, "Ga": -0.48}, "cells": [{"contact_face": "(101)", "contact_strains_percent": [4.7, -0.6], "area_angstrom2": 91.3, "formula": "Al24Ga36In25P53Sc25", "electron_barrier_eV": 0.77, "hole_barrier_eV": 1.46, "interface_energy_J_per_m2": 0.42, "rough_electron_barriers_at_the_semiconductors_upper_and_lower_faces_from_the_field_in_its_middle_eV": [0.66, 0.88], "k_mesh": [6, 2, 1], "largest_force_eV_per_angstrom": 0.093, "relaxation_settled": true, "thickest_mixed_layer_angstrom": 1.9, "contact_atoms": 61, "contact_atoms_over_3.6_angstrom_from_the_semiconductors": 37, "structure_from_the_learned_potential": {"lattice_angstrom": [[0.0, 5.692, 0.0], [-16.047, 0.0, 0.0], [1.204, -0.956, 37.989]], "species": ["Ga", "Ga", "Ga", "Ga", "Ga", "Ga", "Ga", "Ga", "Ga", "Ga", "Ga", "Ga", "Sc", "Sc", "Sc", "Sc", "Sc", "In", "Sc", "P", "In", "Sc", "In", "P", "P", "P", "P", "P", "Al", "P", "P", "Al", "Al", "Al", "In", "In", "In", "In", "P", "P", "P", "P", "Al", "P", "Al", "P", "Al", "P", "Al", "P", "In", "In", "In", "In", "P", "P", "P", "P", "Al", "P", "Al", "P", "Al", "P", "Al", "P", "In", "In", "In", "In", "P", "P", "P", "P", "Al", "P", "Al", "P", "Al", "P", "Al", "P", "In", "In", "In", "In", "P", "P", "P", "P", "Al", "P", "Al", "P", "Al", "P", "Al", "P", "P", "P", "P", "P", "In", "In", "In", "In", "Al", "Al", "P", "Al", "P", "Al", "P", "P", "P", "P", "Sc", "P", "Sc", "Sc", "P", "P", "In", "Sc", "Ga", "Sc", "In", "Sc", "Ga", "Ga", "Ga", "Ga", "Ga", "Ga", "Ga", "Ga", "Ga", "Ga", "Ga", "Sc", "Sc", "Sc", "Sc", "Sc", "Sc", "Ga", "Ga", "Ga", "Ga", "Ga", "Ga", "Ga", "Ga", "Ga", "Ga", "Ga", "Ga", "Sc", "Sc", "Sc", "Sc", "Sc", "Sc"], "cartesian_positions_angstrom": [[-11.292, 4.578, -16.328], [-6.002, 2.754, -16.101], [-9.173, 0.45, -16.219], [-14.546, 2.234, -16.299], [-0.571, 0.711, -16.053], [-3.792, 4.25, -15.923], [-7.986, 4.179, -15.128], [-13.08, 0.421, -15.209], [-15.141, 4.489, -15.078], [-10.009, 2.636, -15.089], [-2.526, 2.219, -14.815], [-4.813, 1.05, -14.678], [-12.667, 3.184, -14.346], [-7.504, 1.289, -14.045], [-1.883, 4.936, -13.813], [-5.644, 4.25, -13.633], [-10.59, 5.801, -13.764], [-0.871, 1.916, -12.615], [-14.266, 5.811, -12.677], [-8.106, 4.785, -12.448], [-9.952, 2.854, -12.271], [-3.98, 1.717, -12.054], [-14.208, 2.863, -11.944], [-3.756, 4.461, -11.975], [-12.026, 4.499, -11.964], [-0.21, 4.423, -11.812], [-5.919, 1.329, -10.276], [-9.975, 1.372, -10.118], [-7.942, 5.72, -10.2], [-2.116, 1.361, -10.106], [-14.095, 1.193, -9.976], [-11.979, 5.734, -9.954], [-4.027, 5.529, -9.873], [-0.18, 5.668, -9.852], [-6.065, 2.745, -8.137], [-2.035, 2.815, -8.042], [-9.961, 2.863, -8.04], [-14.02, 2.86, -8.009], [-7.983, 4.446, -8.12], [-11.998, 4.386, -8.004], [-4.056, 4.299, -7.914], [-0.02, 4.34, -7.933], [-12.035, 0.0, -6.018], [-14.041, 1.294, -6.018], [-8.024, 0.0, -6.018], [-10.03, 1.294, -6.018], [-4.012, 0.0, -6.018], [-6.018, 1.294, -6.018], [-16.047, 0.0, -6.018], [-2.006, 1.294, -6.018], [-14.041, 2.846, -4.012], [-10.03, 2.846, -4.012], [-6.018, 2.846, -4.012], [-2.006, 2.846, -4.012], [-12.035, 4.398, -4.012], [-8.024, 4.398, -4.012], [-4.012, 4.398, -4.012], [-16.047, 4.398, -4.012], [-12.035, 0.0, -2.006], [-14.041, 1.294, -2.006], [-8.024, 0.0, -2.006], [-10.03, 1.294, -2.006], [-4.012, 0.0, -2.006], [-6.018, 1.294, -2.006], [-16.047, 0.0, -2.006], [-2.006, 1.294, -2.006], [-14.041, 2.846, 0.0], [-10.03, 2.846, 0.0], [-6.018, 2.846, 0.0], [-2.006, 2.846, 0.0], [-12.035, 4.398, 0.0], [-8.024, 4.398, 0.0], [-4.012, 4.398, 0.0], [-16.047, 4.398, 0.0], [-12.035, 0.0, 2.006], [-14.041, 1.294, 2.006], [-8.024, 0.0, 2.006], [-10.03, 1.294, 2.006], [-4.012, 0.0, 2.006], [-6.018, 1.294, 2.006], [-16.047, 0.0, 2.006], [-2.006, 1.294, 2.006], [-14.041, 2.846, 4.012], [-10.03, 2.846, 4.012], [-6.018, 2.846, 4.012], [-2.006, 2.846, 4.012], [-12.035, 4.398, 4.012], [-8.024, 4.398, 4.012], [-4.012, 4.398, 4.012], [-16.047, 4.398, 4.012], [-12.035, 0.0, 6.018], [-14.041, 1.294, 6.018], [-8.024, 0.0, 6.018], [-10.03, 1.294, 6.018], [-4.012, 0.0, 6.018], [-6.018, 1.294, 6.018], [-16.047, 0.0, 6.018], [-2.006, 1.294, 6.018], [-12.079, 4.236, 7.838], [-8.014, 4.346, 7.933], [-4.023, 4.461, 8.072], [-16.028, 4.372, 8.113], [-10.007, 2.825, 7.997], [-5.987, 2.848, 8.03], [-2.02, 2.834, 8.081], [-14.096, 2.7, 8.139], [-11.934, 5.54, 9.715], [-8.116, 5.576, 9.899], [-10.026, 1.302, 9.993], [-4.387, 5.757, 10.08], [-6.324, 1.45, 10.125], [-15.522, 5.318, 10.267], [-13.817, 1.257, 10.262], [-2.668, 1.76, 10.318], [-1.252, 0.585, 11.508], [-11.69, 4.273, 11.632], [-11.761, 1.638, 11.947], [-8.017, 4.617, 12.056], [-8.406, 1.924, 12.058], [-1.949, 3.599, 12.126], [-4.364, 4.64, 12.199], [-15.262, 3.959, 12.258], [-5.127, 2.162, 12.47], [-15.168, 1.374, 13.011], [-10.044, 5.26, 13.104], [-13.049, 4.187, 13.717], [-2.908, 0.746, 13.847], [-6.324, 4.985, 13.96], [-10.225, 2.206, 14.397], [-7.139, 2.058, 14.463], [-15.866, 4.596, 14.586], [-12.743, 1.252, 14.507], [-1.854, 3.141, 14.874], [-11.024, 4.977, 15.545], [-0.423, 1.151, 15.855], [-3.695, 4.737, 15.878], [-14.405, 2.725, 15.719], [-8.618, 0.424, 15.756], [-5.503, 3.04, 15.964], [-13.866, 5.434, 16.708], [-8.39, 3.426, 16.669], [-3.097, 1.684, 17.0], [-11.66, 2.423, 17.015], [-6.202, 0.511, 17.235], [-1.006, 4.235, 17.352], [-9.018, 1.038, 18.183], [-3.682, 4.841, 18.431], [-14.501, 2.865, 18.206], [-11.17, 5.212, 18.064], [-5.831, 3.323, 18.381], [-0.568, 1.3, 18.407], [-13.05, 1.002, 19.183], [-7.719, 4.815, 19.308], [-2.386, 2.917, 19.55], [-15.205, 5.104, 19.4], [-9.868, 3.286, 19.17], [-4.539, 1.383, 19.458], [-12.618, 3.798, 20.162], [-7.318, 1.897, 20.303], [-1.943, 5.704, 20.577], [-10.524, 0.82, 20.668], [-5.169, 4.662, 21.001], [-15.894, 2.666, 20.983]]}, "structure_relaxed_in_r2scan": {"lattice_angstrom": [[0.0, 5.692, 0.0], [-16.047, 0.0, 0.0], [1.188, -0.901, 37.945]], "species": ["Ga", "Ga", "Ga", "Ga", "Ga", "Ga", "Ga", "Ga", "Ga", "Ga", "Ga", "Ga", "Sc", "Sc", "Sc", "Sc", "Sc", "In", "Sc", "P", "In", "Sc", "In", "P", "P", "P", "P", "P", "Al", "P", "P", "Al", "Al", "Al", "In", "In", "In", "In", "P", "P", "P", "P", "Al", "P", "Al", "P", "Al", "P", "Al", "P", "In", "In", "In", "In", "P", "P", "P", "P", "Al", "P", "Al", "P", "Al", "P", "Al", "P", "In", "In", "In", "In", "P", "P", "P", "P", "Al", "P", "Al", "P", "Al", "P", "Al", "P", "In", "In", "In", "In", "P", "P", "P", "P", "Al", "P", "Al", "P", "Al", "P", "Al", "P", "P", "P", "P", "P", "In", "In", "In", "In", "Al", "Al", "P", "Al", "P", "Al", "P", "P", "P", "P", "Sc", "P", "Sc", "Sc", "P", "P", "In", "Sc", "Ga", "Sc", "In", "Sc", "Ga", "Ga", "Ga", "Ga", "Ga", "Ga", "Ga", "Ga", "Ga", "Ga", "Ga", "Sc", "Sc", "Sc", "Sc", "Sc", "Sc", "Ga", "Ga", "Ga", "Ga", "Ga", "Ga", "Ga", "Ga", "Ga", "Ga", "Ga", "Ga", "Sc", "Sc", "Sc", "Sc", "Sc", "Sc"], "cartesian_positions_angstrom": [[-11.253, 4.596, -16.327], [-5.977, 2.736, -16.082], [-9.167, 0.43, -16.177], [-14.53, 2.229, -16.272], [-0.541, 0.712, -16.013], [-3.826, 4.286, -15.875], [-7.969, 4.138, -15.183], [-13.079, 0.394, -15.239], [-15.16, 4.46, -15.116], [-10.034, 2.64, -15.107], [-2.529, 2.247, -14.8], [-4.78, 1.014, -14.694], [-12.678, 3.202, -14.358], [-7.541, 1.297, -14.054], [-1.9, 4.958, -13.807], [-5.666, 4.277, -13.596], [-10.617, 5.823, -13.742], [-0.844, 1.9, -12.612], [-14.32, 5.779, -12.773], [-8.101, 4.796, -12.412], [-9.931, 2.863, -12.26], [-3.949, 1.743, -12.043], [-14.168, 2.81, -11.959], [-3.762, 4.45, -11.94], [-12.03, 4.499, -11.971], [-0.224, 4.355, -11.815], [-5.924, 1.336, -10.268], [-9.98, 1.374, -10.103], [-7.946, 5.734, -10.176], [-2.109, 1.336, -10.1], [-14.104, 1.173, -9.961], [-11.982, 5.736, -9.963], [-4.042, 5.538, -9.864], [-0.178, 5.643, -9.882], [-6.064, 2.755, -8.141], [-2.035, 2.815, -8.055], [-9.97, 2.867, -8.043], [-14.026, 2.856, -8.026], [-7.986, 4.446, -8.101], [-12.003, 4.388, -8.003], [-4.056, 4.304, -7.91], [-0.026, 4.342, -7.937], [-12.035, 0.0, -6.018], [-14.041, 1.294, -6.018], [-8.024, 0.0, -6.018], [-10.03, 1.294, -6.018], [-4.012, 0.0, -6.018], [-6.018, 1.294, -6.018], [-16.047, 0.0, -6.018], [-2.006, 1.294, -6.018], [-14.041, 2.846, -4.012], [-10.03, 2.846, -4.012], [-6.018, 2.846, -4.012], [-2.006, 2.846, -4.012], [-12.035, 4.398, -4.012], [-8.024, 4.398, -4.012], [-4.012, 4.398, -4.012], [-16.047, 4.398, -4.012], [-12.035, 0.0, -2.006], [-14.041, 1.294, -2.006], [-8.024, 0.0, -2.006], [-10.03, 1.294, -2.006], [-4.012, 0.0, -2.006], [-6.018, 1.294, -2.006], [-16.047, 0.0, -2.006], [-2.006, 1.294, -2.006], [-14.041, 2.846, 0.0], [-10.03, 2.846, 0.0], [-6.018, 2.846, 0.0], [-2.006, 2.846, 0.0], [-12.035, 4.398, 0.0], [-8.024, 4.398, 0.0], [-4.012, 4.398, 0.0], [-16.047, 4.398, 0.0], [-12.035, 0.0, 2.006], [-14.041, 1.294, 2.006], [-8.024, 0.0, 2.006], [-10.03, 1.294, 2.006], [-4.012, 0.0, 2.006], [-6.018, 1.294, 2.006], [-16.047, 0.0, 2.006], [-2.006, 1.294, 2.006], [-14.041, 2.846, 4.012], [-10.03, 2.846, 4.012], [-6.018, 2.846, 4.012], [-2.006, 2.846, 4.012], [-12.035, 4.398, 4.012], [-8.024, 4.398, 4.012], [-4.012, 4.398, 4.012], [-16.047, 4.398, 4.012], [-12.035, 0.0, 6.018], [-14.041, 1.294, 6.018], [-8.024, 0.0, 6.018], [-10.03, 1.294, 6.018], [-4.012, 0.0, 6.018], [-6.018, 1.294, 6.018], [-16.047, 0.0, 6.018], [-2.006, 1.294, 6.018], [-12.08, 4.246, 7.839], [-8.021, 4.352, 7.939], [-4.019, 4.452, 8.059], [-16.032, 4.395, 8.115], [-10.013, 2.825, 8.018], [-5.991, 2.853, 8.04], [-2.005, 2.831, 8.097], [-14.105, 2.712, 8.147], [-11.97, 5.559, 9.716], [-8.119, 5.59, 9.907], [-10.031, 1.301, 10.017], [-4.38, 5.731, 10.072], [-6.31, 1.435, 10.119], [-15.554, 5.303, 10.304], [-13.852, 1.253, 10.256], [-2.674, 1.742, 10.317], [-1.295, 0.558, 11.549], [-11.708, 4.284, 11.615], [-11.783, 1.702, 11.932], [-8.108, 4.642, 12.064], [-8.364, 1.956, 12.092], [-1.975, 3.562, 12.133], [-4.42, 4.62, 12.17], [-15.289, 3.924, 12.243], [-5.104, 2.146, 12.453], [-15.183, 1.37, 13.053], [-10.127, 5.276, 13.132], [-13.059, 4.148, 13.718], [-2.97, 0.813, 13.852], [-6.344, 4.943, 13.923], [-10.258, 2.193, 14.376], [-7.068, 2.034, 14.48], [-15.769, 4.572, 14.616], [-12.719, 1.202, 14.519], [-1.716, 3.12, 14.883], [-10.953, 4.802, 15.503], [-0.418, 1.085, 15.783], [-3.599, 4.686, 15.837], [-14.425, 2.65, 15.707], [-8.666, 0.462, 15.711], [-5.496, 3.107, 15.98], [-13.817, 5.381, 16.75], [-8.372, 3.442, 16.682], [-3.074, 1.662, 16.947], [-11.66, 2.414, 17.031], [-6.212, 0.488, 17.234], [-0.996, 4.264, 17.404], [-9.03, 1.04, 18.166], [-3.68, 4.855, 18.404], [-14.484, 2.874, 18.202], [-11.159, 5.204, 18.026], [-5.814, 3.339, 18.381], [-0.56, 1.335, 18.339], [-13.064, 1.0, 19.188], [-7.746, 4.828, 19.308], [-2.413, 2.917, 19.537], [-15.207, 5.146, 19.381], [-9.871, 3.282, 19.135], [-4.521, 1.374, 19.409], [-12.613, 3.77, 20.15], [-7.294, 1.89, 20.259], [-1.905, 5.696, 20.545], [-10.554, 0.885, 20.625], [-5.197, 4.706, 20.927], [-15.917, 2.71, 20.93]]}}, {"contact_face": "(110)", "contact_strains_percent": [3.4, -3.5], "area_angstrom2": 91.3, "formula": "Al24Ga48In24P51Sc28", "electron_barrier_eV": 0.92, "hole_barrier_eV": 1.31, "interface_energy_J_per_m2": 0.43, "rough_electron_barriers_at_the_semiconductors_upper_and_lower_faces_from_the_field_in_its_middle_eV": [0.99, 0.84], "k_mesh": [4, 2, 1], "largest_force_eV_per_angstrom": 0.055, "relaxation_settled": true, "thickest_mixed_layer_angstrom": 0.4, "contact_atoms": 76, "contact_atoms_over_3.6_angstrom_from_the_semiconductors": 51, "structure_from_the_learned_potential": {"lattice_angstrom": [[-8.024, 0.0, 0.0], [-4.012, -11.384, 0.0], [-5.017, -4.245, 39.946]], "species": ["Ga", "Ga", "Ga", "Ga", "Ga", "Ga", "Sc", "Sc", "Sc", "Ga", "Ga", "Ga", "Ga", "Ga", "Sc", "Sc", "Ga", "Sc", "In", "In", "P", "P", "Sc", "P", "P", "P", "P", "Al", "Al", "Al", "P", "Al", "In", "In", "In", "In", "P", "P", "P", "P", "Al", "P", "Al", "P", "Al", "P", "Al", "P", "In", "In", "In", "In", "P", "P", "P", "P", "Al", "P", "Al", "P", "Al", "P", "Al", "P", "In", "In", "In", "In", "P", "P", "P", "P", "Al", "P", "Al", "P", "Al", "P", "Al", "P", "In", "In", "In", "In", "P", "P", "P", "P", "Al", "P", "Al", "P", "Al", "P", "Al", "P", "P", "P", "P", "P", "In", "In", "In", "In", "Al", "P", "Al", "Al", "Al", "P", "P", "P", "P", "P", "In", "P", "In", "P", "Sc", "Sc", "Sc", "Ga", "Ga", "Ga", "Ga", "Ga", "Ga", "Sc", "Sc", "Sc", "Ga", "Ga", "Ga", "Ga", "Ga", "Ga", "Sc", "Sc", "Sc", "Ga", "Ga", "Ga", "Ga", "Ga", "Ga", "Sc", "Sc", "Sc", "Ga", "Ga", "Ga", "Ga", "Ga", "Ga", "Sc", "Sc", "Sc", "Ga", "Ga", "Ga", "Ga", "Ga", "Ga", "Sc", "Sc", "Sc", "Ga", "Ga", "Ga", "Ga", "Ga", "Ga", "Sc", "Sc", "Sc"], "cartesian_positions_angstrom": [[-6.393, -9.903, -15.898], [-2.406, -5.864, -15.655], [-6.356, -2.119, -15.679], [-6.027, -4.577, -15.484], [-2.03, -0.977, -15.331], [-9.971, -8.338, -15.261], [-4.802, -7.45, -14.902], [-8.711, -3.687, -14.841], [-4.684, 0.132, -14.68], [-3.564, -4.095, -14.177], [-7.618, -0.622, -14.116], [-7.331, -8.527, -14.052], [-3.586, -9.498, -13.635], [-7.176, -5.772, -13.474], [-5.982, -10.958, -12.898], [-5.953, -2.913, -12.653], [-4.729, -5.688, -12.665], [-10.0, -5.926, -12.616], [-9.359, -9.37, -12.227], [-2.125, -2.852, -12.153], [-4.088, -1.101, -12.176], [-8.004, -1.415, -11.915], [-5.557, -8.021, -11.746], [-8.004, -7.176, -11.603], [-6.053, -4.173, -10.226], [-5.963, -10.111, -10.179], [-2.054, -4.441, -10.103], [-4.15, -5.623, -10.07], [-3.962, -0.092, -9.998], [-7.961, -0.02, -9.968], [-9.942, -10.169, -9.893], [-7.969, -5.568, -9.878], [-6.009, -2.858, -8.056], [-6.019, -8.576, -8.055], [-1.985, -2.874, -8.033], [-10.026, -8.492, -8.012], [-4.041, -6.978, -8.076], [-3.973, -1.344, -7.995], [-8.018, -1.318, -7.991], [-7.999, -6.981, -7.972], [-8.024, -5.692, -6.018], [-10.03, -10.09, -6.018], [-4.012, -5.692, -6.018], [-6.018, -10.09, -6.018], [-4.012, 0.0, -6.018], [-6.018, -4.398, -6.018], [-8.024, 0.0, -6.018], [-2.006, -4.398, -6.018], [-10.03, -8.538, -4.012], [-6.018, -8.538, -4.012], [-6.018, -2.846, -4.012], [-2.006, -2.846, -4.012], [-8.024, -6.986, -4.012], [-4.012, -6.986, -4.012], [-4.012, -1.294, -4.012], [-8.024, -1.294, -4.012], [-8.024, -5.692, -2.006], [-10.03, -10.09, -2.006], [-4.012, -5.692, -2.006], [-6.018, -10.09, -2.006], [-4.012, 0.0, -2.006], [-6.018, -4.398, -2.006], [-8.024, 0.0, -2.006], [-2.006, -4.398, -2.006], [-10.03, -8.538, 0.0], [-6.018, -8.538, 0.0], [-6.018, -2.846, 0.0], [-2.006, -2.846, 0.0], [-8.024, -6.986, 0.0], [-4.012, -6.986, 0.0], [-4.012, -1.294, 0.0], [-8.024, -1.294, 0.0], [-8.024, -5.692, 2.006], [-10.03, -10.09, 2.006], [-4.012, -5.692, 2.006], [-6.018, -10.09, 2.006], [-4.012, 0.0, 2.006], [-6.018, -4.398, 2.006], [-8.024, 0.0, 2.006], [-2.006, -4.398, 2.006], [-10.03, -8.538, 4.012], [-6.018, -8.538, 4.012], [-6.018, -2.846, 4.012], [-2.006, -2.846, 4.012], [-8.024, -6.986, 4.012], [-4.012, -6.986, 4.012], [-4.012, -1.294, 4.012], [-8.024, -1.294, 4.012], [-8.024, -5.692, 6.018], [-10.03, -10.09, 6.018], [-4.012, -5.692, 6.018], [-6.018, -10.09, 6.018], [-4.012, 0.0, 6.018], [-6.018, -4.398, 6.018], [-8.024, 0.0, 6.018], [-2.006, -4.398, 6.018], [-4.039, -7.066, 7.917], [-4.045, -1.303, 8.003], [-8.008, -7.01, 8.043], [-8.004, -1.283, 8.039], [-2.005, -2.778, 7.99], [-6.038, -8.593, 8.044], [-10.025, -8.564, 8.067], [-6.035, -2.893, 8.1], [-4.056, -5.615, 9.75], [-1.983, -4.461, 9.849], [-4.102, -0.01, 9.991], [-7.947, -5.651, 10.009], [-7.95, -0.058, 10.078], [-6.028, -10.199, 10.126], [-10.039, -10.046, 10.134], [-5.993, -4.297, 10.225], [-3.85, -7.07, 11.531], [-3.961, -1.469, 11.854], [-6.019, -8.3, 11.876], [-8.142, -6.855, 12.072], [-2.741, -3.733, 12.096], [-7.706, -1.126, 12.256], [-10.059, -8.651, 12.326], [-5.922, -3.038, 12.635], [-1.971, 0.172, 12.856], [-8.74, -2.808, 13.598], [-3.782, -6.204, 13.696], [-7.834, -5.162, 13.755], [-8.429, -10.176, 13.874], [-4.38, -8.923, 14.015], [-4.147, -1.207, 14.21], [-7.093, -0.15, 14.656], [-7.096, -7.887, 14.723], [-3.089, -3.912, 14.964], [-5.68, -5.156, 15.136], [-1.728, -1.313, 15.439], [-9.736, -8.787, 15.445], [-9.51, -6.244, 15.418], [-5.63, -2.629, 15.581], [-5.396, -10.221, 15.835], [-4.141, -7.213, 16.43], [-8.167, -10.98, 16.594], [-8.172, -3.473, 16.46], [-6.811, -6.285, 17.138], [-10.983, -10.116, 17.178], [-2.877, -2.526, 17.311], [-2.377, -5.031, 17.487], [-6.527, -8.746, 17.494], [-6.446, -1.2, 17.478], [-5.233, -4.15, 18.121], [-9.284, -7.921, 18.161], [-1.249, -0.375, 18.266], [-4.105, -8.787, 18.922], [-4.072, -1.168, 18.969], [-8.062, -5.024, 18.87], [-7.582, -2.561, 19.229], [-3.573, -6.343, 19.212], [-7.537, -10.116, 19.298], [-6.38, -7.156, 19.964], [-10.395, -10.954, 19.946], [-2.367, -3.362, 19.997], [-9.238, -6.315, 20.634], [-5.166, -10.156, 20.707], [-5.21, -2.552, 20.65], [-4.659, -4.979, 20.98], [-8.747, -8.757, 20.936], [-0.645, -1.218, 21.047], [-7.487, -4.209, 21.636], [-3.52, -7.93, 21.707], [-3.496, -0.376, 21.75], [-6.329, -8.811, 22.419], [-6.325, -1.174, 22.403], [-2.315, -4.967, 22.44], [-1.81, -2.526, 22.824], [-5.819, -6.317, 22.719], [-9.768, -10.076, 22.746], [-8.615, -7.158, 23.301], [-4.65, -10.997, 23.545], [-4.593, -3.313, 23.418]]}, "structure_relaxed_in_r2scan": {"lattice_angstrom": [[-8.024, 0.0, 0.0], [-4.012, -11.384, 0.0], [-5.026, -4.21, 39.997]], "species": ["Ga", "Ga", "Ga", "Ga", "Ga", "Ga", "Sc", "Sc", "Sc", "Ga", "Ga", "Ga", "Ga", "Ga", "Sc", "Sc", "Ga", "Sc", "In", "In", "P", "P", "Sc", "P", "P", "P", "P", "Al", "Al", "Al", "P", "Al", "In", "In", "In", "In", "P", "P", "P", "P", "Al", "P", "Al", "P", "Al", "P", "Al", "P", "In", "In", "In", "In", "P", "P", "P", "P", "Al", "P", "Al", "P", "Al", "P", "Al", "P", "In", "In", "In", "In", "P", "P", "P", "P", "Al", "P", "Al", "P", "Al", "P", "Al", "P", "In", "In", "In", "In", "P", "P", "P", "P", "Al", "P", "Al", "P", "Al", "P", "Al", "P", "P", "P", "P", "P", "In", "In", "In", "In", "Al", "P", "Al", "Al", "Al", "P", "P", "P", "P", "P", "In", "P", "In", "P", "Sc", "Sc", "Sc", "Ga", "Ga", "Ga", "Ga", "Ga", "Ga", "Sc", "Sc", "Sc", "Ga", "Ga", "Ga", "Ga", "Ga", "Ga", "Sc", "Sc", "Sc", "Ga", "Ga", "Ga", "Ga", "Ga", "Ga", "Sc", "Sc", "Sc", "Ga", "Ga", "Ga", "Ga", "Ga", "Ga", "Sc", "Sc", "Sc", "Ga", "Ga", "Ga", "Ga", "Ga", "Ga", "Sc", "Sc", "Sc", "Ga", "Ga", "Ga", "Ga", "Ga", "Ga", "Sc", "Sc", "Sc"], "cartesian_positions_angstrom": [[-6.409, -9.886, -15.93], [-2.366, -5.877, -15.655], [-6.336, -2.114, -15.675], [-6.05, -4.585, -15.506], [-2.045, -0.982, -15.381], [-9.923, -8.368, -15.278], [-4.769, -7.434, -14.908], [-8.697, -3.678, -14.842], [-4.657, 0.13, -14.7], [-3.548, -4.112, -14.191], [-7.626, -0.665, -14.108], [-7.324, -8.57, -14.048], [-3.558, -9.516, -13.672], [-7.2, -5.754, -13.47], [-5.975, -10.98, -12.93], [-5.934, -2.973, -12.633], [-4.748, -5.681, -12.671], [-10.003, -5.938, -12.623], [-9.39, -9.304, -12.223], [-2.104, -2.877, -12.168], [-4.075, -1.119, -12.17], [-8.003, -1.448, -11.896], [-5.555, -8.039, -11.776], [-8.007, -7.164, -11.576], [-6.094, -4.18, -10.18], [-5.956, -10.131, -10.183], [-2.09, -4.421, -10.081], [-4.182, -5.6, -10.063], [-3.973, -0.096, -10.004], [-7.956, -0.037, -9.976], [-9.946, -10.183, -9.904], [-8.011, -5.564, -9.868], [-6.023, -2.846, -8.05], [-6.03, -8.578, -8.068], [-1.997, -2.864, -8.026], [-10.038, -8.5, -8.029], [-4.051, -6.977, -8.075], [-3.983, -1.338, -7.991], [-8.03, -1.312, -7.983], [-8.014, -6.984, -7.969], [-8.024, -5.692, -6.018], [-10.03, -10.09, -6.018], [-4.012, -5.692, -6.018], [-6.018, -10.09, -6.018], [-4.012, 0.0, -6.018], [-6.018, -4.398, -6.018], [-8.024, 0.0, -6.018], [-2.006, -4.398, -6.018], [-10.03, -8.538, -4.012], [-6.018, -8.538, -4.012], [-6.018, -2.846, -4.012], [-2.006, -2.846, -4.012], [-8.024, -6.986, -4.012], [-4.012, -6.986, -4.012], [-4.012, -1.294, -4.012], [-8.024, -1.294, -4.012], [-8.024, -5.692, -2.006], [-10.03, -10.09, -2.006], [-4.012, -5.692, -2.006], [-6.018, -10.09, -2.006], [-4.012, 0.0, -2.006], [-6.018, -4.398, -2.006], [-8.024, 0.0, -2.006], [-2.006, -4.398, -2.006], [-10.03, -8.538, 0.0], [-6.018, -8.538, 0.0], [-6.018, -2.846, 0.0], [-2.006, -2.846, 0.0], [-8.024, -6.986, 0.0], [-4.012, -6.986, 0.0], [-4.012, -1.294, 0.0], [-8.024, -1.294, 0.0], [-8.024, -5.692, 2.006], [-10.03, -10.09, 2.006], [-4.012, -5.692, 2.006], [-6.018, -10.09, 2.006], [-4.012, 0.0, 2.006], [-6.018, -4.398, 2.006], [-8.024, 0.0, 2.006], [-2.006, -4.398, 2.006], [-10.03, -8.538, 4.012], [-6.018, -8.538, 4.012], [-6.018, -2.846, 4.012], [-2.006, -2.846, 4.012], [-8.024, -6.986, 4.012], [-4.012, -6.986, 4.012], [-4.012, -1.294, 4.012], [-8.024, -1.294, 4.012], [-8.024, -5.692, 6.018], [-10.03, -10.09, 6.018], [-4.012, -5.692, 6.018], [-6.018, -10.09, 6.018], [-4.012, 0.0, 6.018], [-6.018, -4.398, 6.018], [-8.024, 0.0, 6.018], [-2.006, -4.398, 6.018], [-4.036, -7.064, 7.915], [-4.044, -1.307, 7.992], [-8.006, -7.013, 8.034], [-8.001, -1.282, 8.032], [-2.0, -2.782, 8.0], [-6.035, -8.587, 8.046], [-10.022, -8.562, 8.068], [-6.032, -2.892, 8.1], [-4.035, -5.617, 9.757], [-1.969, -4.461, 9.857], [-4.11, -0.014, 9.981], [-7.942, -5.668, 10.016], [-7.956, -0.043, 10.064], [-6.042, -10.196, 10.11], [-10.039, -10.045, 10.133], [-5.989, -4.314, 10.209], [-3.857, -7.091, 11.529], [-3.968, -1.49, 11.818], [-6.013, -8.34, 11.898], [-8.121, -6.85, 12.09], [-2.711, -3.721, 12.114], [-7.679, -1.13, 12.224], [-10.034, -8.638, 12.316], [-5.925, -3.054, 12.622], [-1.953, 0.118, 12.842], [-8.717, -2.752, 13.645], [-3.817, -6.194, 13.689], [-7.86, -5.149, 13.79], [-8.381, -10.153, 13.886], [-4.344, -8.954, 14.014], [-4.161, -1.195, 14.156], [-7.107, -0.185, 14.648], [-7.102, -7.88, 14.686], [-3.088, -3.903, 14.95], [-5.687, -5.126, 15.184], [-1.752, -1.302, 15.45], [-9.763, -8.816, 15.419], [-9.547, -6.264, 15.402], [-5.618, -2.594, 15.555], [-5.414, -10.211, 15.813], [-4.168, -7.236, 16.437], [-8.164, -11.063, 16.576], [-8.166, -3.492, 16.45], [-6.795, -6.284, 17.176], [-11.005, -10.112, 17.177], [-2.825, -2.536, 17.332], [-2.387, -5.038, 17.466], [-6.536, -8.758, 17.489], [-6.487, -1.204, 17.46], [-5.239, -4.098, 18.124], [-9.281, -7.897, 18.153], [-1.27, -0.347, 18.264], [-4.086, -8.766, 18.942], [-4.082, -1.191, 18.98], [-8.082, -5.014, 18.882], [-7.59, -2.555, 19.235], [-3.56, -6.32, 19.21], [-7.573, -10.123, 19.272], [-6.385, -7.163, 19.994], [-10.404, -10.956, 19.962], [-2.371, -3.37, 20.015], [-9.199, -6.314, 20.675], [-5.166, -10.118, 20.726], [-5.202, -2.55, 20.688], [-4.679, -4.983, 20.971], [-8.747, -8.779, 20.932], [-0.66, -1.198, 21.042], [-7.481, -4.197, 21.664], [-3.511, -7.89, 21.723], [-3.493, -0.34, 21.775], [-6.302, -8.801, 22.467], [-6.287, -1.178, 22.442], [-2.328, -4.981, 22.463], [-1.834, -2.528, 22.808], [-5.813, -6.306, 22.75], [-9.805, -10.056, 22.76], [-8.598, -7.19, 23.308], [-4.632, -11.01, 23.556], [-4.602, -3.338, 23.453]]}}, {"contact_face": "(110)", "contact_strains_percent": [3.1, -3.3], "area_angstrom2": 91.3, "formula": "Al25Ga47In25P55Sc28", "electron_barrier_eV": 1.0, "hole_barrier_eV": 1.23, "interface_energy_J_per_m2": 0.53, "rough_electron_barriers_at_the_semiconductors_upper_and_lower_faces_from_the_field_in_its_middle_eV": [1.17, 0.83], "k_mesh": [6, 2, 1], "largest_force_eV_per_angstrom": 0.113, "relaxation_settled": true, "thickest_mixed_layer_angstrom": 2.3, "contact_atoms": 75, "contact_atoms_over_3.6_angstrom_from_the_semiconductors": 46, "structure_from_the_learned_potential": {"lattice_angstrom": [[0.0, 5.692, 0.0], [-16.047, 0.0, 0.0], [-6.937, -2.364, 41.594]], "species": ["Ga", "Ga", "Ga", "Ga", "Ga", "Ga", "Sc", "Sc", "Sc", "Ga", "Ga", "Ga", "Ga", "Ga", "Ga", "Sc", "Sc", "Sc", "P", "P", "P", "In", "Sc", "P", "P", "P", "P", "Al", "Al", "Al", "Al", "In", "In", "In", "In", "P", "P", "P", "P", "Al", "P", "Al", "P", "Al", "P", "Al", "P", "In", "In", "In", "In", "P", "P", "P", "P", "Al", "P", "Al", "P", "Al", "P", "Al", "P", "In", "In", "In", "In", "P", "P", "P", "P", "Al", "P", "Al", "P", "Al", "P", "Al", "P", "In", "In", "In", "In", "P", "P", "P", "P", "Al", "P", "Al", "P", "Al", "P", "Al", "P", "P", "P", "P", "P", "In", "In", "In", "In", "Al", "Al", "Al", "Al", "P", "P", "P", "P", "P", "P", "In", "In", "P", "P", "In", "In", "Ga", "Al", "P", "Sc", "P", "Sc", "Ga", "Sc", "Ga", "Ga", "P", "P", "Ga", "Sc", "Sc", "Sc", "Ga", "Ga", "Ga", "Ga", "Ga", "Ga", "Sc", "Sc", "Sc", "Ga", "Ga", "Ga", "Ga", "Ga", "Ga", "Sc", "Sc", "Sc", "Ga", "Ga", "Ga", "Ga", "Ga", "Ga", "Sc", "Sc", "Sc", "Ga", "Ga", "Ga", "Ga", "Ga", "Ga", "Sc", "Sc", "Sc", "Ga", "Ga", "Ga", "Ga", "Ga", "Ga", "Sc", "Sc", "Sc"], "cartesian_positions_angstrom": [[-15.924, 5.813, -15.613], [-5.286, 5.616, -15.58], [-10.614, 5.649, -15.545], [-6.815, 2.127, -15.297], [-12.154, 2.05, -15.171], [-1.393, 2.148, -15.236], [-7.963, 5.249, -14.84], [-13.209, 5.079, -14.66], [-2.481, 5.017, -14.537], [-15.736, 3.863, -14.114], [-5.257, 3.689, -13.904], [-10.496, 3.564, -13.815], [-3.386, 1.887, -13.729], [-14.308, 1.755, -13.754], [-8.097, 2.664, -13.085], [-5.804, 0.789, -12.707], [-10.209, 0.791, -12.684], [-0.986, 1.764, -12.382], [-7.998, 4.975, -12.318], [-12.051, 4.653, -12.225], [-0.665, 4.531, -12.006], [-3.632, 3.671, -11.628], [-14.261, 3.49, -11.614], [-14.108, 1.314, -10.168], [-10.038, 1.418, -10.169], [-5.916, 1.369, -10.17], [-2.039, 1.353, -10.033], [-11.992, 5.768, -10.04], [-8.003, 5.807, -10.073], [-0.088, 5.717, -9.874], [-3.99, 5.686, -9.836], [-10.021, 2.862, -8.067], [-6.036, 2.833, -8.064], [-14.004, 2.764, -8.043], [-2.004, 2.85, -7.996], [-12.053, 4.4, -8.065], [-8.015, 4.42, -8.087], [-16.009, 4.333, -7.98], [-4.018, 4.355, -7.912], [-12.035, 0.0, -6.018], [-14.041, 1.294, -6.018], [-8.024, 0.0, -6.018], [-10.03, 1.294, -6.018], [-4.012, 0.0, -6.018], [-6.018, 1.294, -6.018], [-16.047, 0.0, -6.018], [-2.006, 1.294, -6.018], [-14.041, 2.846, -4.012], [-10.03, 2.846, -4.012], [-6.018, 2.846, -4.012], [-2.006, 2.846, -4.012], [-12.035, 4.398, -4.012], [-8.024, 4.398, -4.012], [-4.012, 4.398, -4.012], [-16.047, 4.398, -4.012], [-12.035, 0.0, -2.006], [-14.041, 1.294, -2.006], [-8.024, 0.0, -2.006], [-10.03, 1.294, -2.006], [-4.012, 0.0, -2.006], [-6.018, 1.294, -2.006], [-16.047, 0.0, -2.006], [-2.006, 1.294, -2.006], [-14.041, 2.846, 0.0], [-10.03, 2.846, 0.0], [-6.018, 2.846, 0.0], [-2.006, 2.846, 0.0], [-12.035, 4.398, 0.0], [-8.024, 4.398, 0.0], [-4.012, 4.398, 0.0], [-16.047, 4.398, 0.0], [-12.035, 0.0, 2.006], [-14.041, 1.294, 2.006], [-8.024, 0.0, 2.006], [-10.03, 1.294, 2.006], [-4.012, 0.0, 2.006], [-6.018, 1.294, 2.006], [-16.047, 0.0, 2.006], [-2.006, 1.294, 2.006], [-14.041, 2.846, 4.012], [-10.03, 2.846, 4.012], [-6.018, 2.846, 4.012], [-2.006, 2.846, 4.012], [-12.035, 4.398, 4.012], [-8.024, 4.398, 4.012], [-4.012, 4.398, 4.012], [-16.047, 4.398, 4.012], [-12.035, 0.0, 6.018], [-14.041, 1.294, 6.018], [-8.024, 0.0, 6.018], [-10.03, 1.294, 6.018], [-4.012, 0.0, 6.018], [-6.018, 1.294, 6.018], [-16.047, 0.0, 6.018], [-2.006, 1.294, 6.018], [-4.008, 4.389, 7.981], [-8.057, 4.394, 8.014], [-12.036, 4.39, 8.038], [-16.032, 4.403, 8.031], [-6.046, 2.862, 8.016], [-1.981, 2.862, 8.022], [-14.031, 2.83, 8.041], [-10.057, 2.804, 8.069], [-3.988, 5.767, 9.904], [-8.042, 5.672, 10.025], [-16.032, 5.669, 10.053], [-12.085, 5.585, 10.112], [-6.028, 1.306, 10.022], [-14.042, 1.266, 10.04], [-1.96, 1.329, 10.06], [-10.077, 1.239, 10.098], [-3.971, 4.482, 11.848], [-8.036, 4.397, 12.022], [-5.987, 2.944, 11.974], [-10.079, 2.849, 12.091], [-16.011, 4.437, 12.13], [-12.16, 4.35, 12.206], [-2.079, 2.834, 12.117], [-14.121, 2.658, 12.195], [-15.274, 0.544, 13.695], [-3.752, 5.829, 13.783], [-5.522, 1.622, 14.074], [-7.594, 5.808, 14.194], [-9.942, 1.241, 14.217], [-12.451, 0.439, 14.259], [-1.578, 1.604, 14.498], [-1.223, 4.5, 14.758], [-10.128, 4.641, 15.157], [-14.47, 4.564, 15.594], [-7.897, 3.964, 15.964], [-13.081, 2.424, 15.912], [-3.75, 4.341, 15.857], [-15.691, 1.952, 16.48], [-10.511, 2.218, 16.534], [-5.333, 1.974, 16.568], [-2.228, 0.636, 16.941], [-7.652, 0.453, 17.149], [-13.061, 0.359, 17.209], [-0.159, 4.806, 17.485], [-5.481, 4.807, 17.603], [-10.858, 4.971, 17.612], [-7.968, 3.267, 18.42], [-2.604, 3.318, 18.196], [-13.316, 3.335, 18.358], [-3.84, 0.824, 18.882], [-14.666, 0.815, 19.042], [-9.302, 0.781, 19.009], [-10.659, 2.996, 19.271], [-5.32, 2.894, 19.303], [-16.002, 2.995, 19.243], [-6.628, 0.37, 19.988], [-1.262, 0.393, 19.966], [-12.009, 0.428, 20.031], [-9.099, 4.622, 20.722], [-3.741, 4.634, 20.56], [-14.437, 4.633, 20.71], [-6.995, 3.199, 21.125], [-1.67, 3.225, 21.035], [-12.331, 3.236, 21.108], [-9.449, 1.73, 21.736], [-4.083, 1.711, 21.714], [-14.802, 1.756, 21.733], [-5.394, 4.84, 22.405], [-0.09, 4.885, 22.48], [-10.787, 4.861, 22.507], [-12.12, 1.362, 22.763], [-6.778, 1.325, 22.758], [-1.434, 1.337, 22.714], [-8.102, 4.469, 23.531], [-2.748, 4.461, 23.479], [-13.473, 4.474, 23.547], [-10.52, 3.019, 24.23], [-5.169, 2.98, 24.124], [-15.97, 2.999, 24.118], [-8.504, 1.511, 24.515], [-3.066, 1.518, 24.572], [-13.827, 1.565, 24.521], [-10.976, 5.865, 25.151], [-5.533, 5.839, 25.026], [-0.288, 5.849, 25.268]]}, "structure_relaxed_in_r2scan": {"lattice_angstrom": [[0.0, 5.692, 0.0], [-16.047, 0.0, 0.0], [-6.938, -2.366, 41.562]], "species": ["Ga", "Ga", "Ga", "Ga", "Ga", "Ga", "Sc", "Sc", "Sc", "Ga", "Ga", "Ga", "Ga", "Ga", "Ga", "Sc", "Sc", "Sc", "P", "P", "P", "In", "Sc", "P", "P", "P", "P", "Al", "Al", "Al", "Al", "In", "In", "In", "In", "P", "P", "P", "P", "Al", "P", "Al", "P", "Al", "P", "Al", "P", "In", "In", "In", "In", "P", "P", "P", "P", "Al", "P", "Al", "P", "Al", "P", "Al", "P", "In", "In", "In", "In", "P", "P", "P", "P", "Al", "P", "Al", "P", "Al", "P", "Al", "P", "In", "In", "In", "In", "P", "P", "P", "P", "Al", "P", "Al", "P", "Al", "P", "Al", "P", "P", "P", "P", "P", "In", "In", "In", "In", "Al", "Al", "Al", "Al", "P", "P", "P", "P", "P", "P", "In", "In", "P", "P", "In", "In", "Ga", "Al", "P", "Sc", "P", "Sc", "Ga", "Sc", "Ga", "Ga", "P", "P", "Ga", "Sc", "Sc", "Sc", "Ga", "Ga", "Ga", "Ga", "Ga", "Ga", "Sc", "Sc", "Sc", "Ga", "Ga", "Ga", "Ga", "Ga", "Ga", "Sc", "Sc", "Sc", "Ga", "Ga", "Ga", "Ga", "Ga", "Ga", "Sc", "Sc", "Sc", "Ga", "Ga", "Ga", "Ga", "Ga", "Ga", "Sc", "Sc", "Sc", "Ga", "Ga", "Ga", "Ga", "Ga", "Ga", "Sc", "Sc", "Sc"], "cartesian_positions_angstrom": [[-15.933, 5.87, -15.54], [-5.248, 5.655, -15.5], [-10.617, 5.62, -15.539], [-6.78, 2.16, -15.296], [-12.106, 2.037, -15.211], [-1.402, 2.189, -15.259], [-7.954, 5.266, -14.854], [-13.236, 5.122, -14.62], [-2.469, 4.971, -14.5], [-15.797, 3.873, -14.107], [-5.215, 3.705, -13.889], [-10.465, 3.612, -13.849], [-3.395, 1.848, -13.734], [-14.335, 1.828, -13.796], [-8.047, 2.679, -12.99], [-5.867, 0.817, -12.689], [-10.287, 0.873, -12.758], [-0.935, 1.649, -12.425], [-8.065, 5.036, -12.337], [-12.038, 4.612, -12.224], [-0.686, 4.461, -11.969], [-3.567, 3.636, -11.605], [-14.274, 3.472, -11.587], [-14.117, 1.284, -10.169], [-10.051, 1.414, -10.175], [-5.898, 1.35, -10.142], [-2.051, 1.34, -10.057], [-11.983, 5.744, -10.048], [-8.018, 5.819, -10.077], [-0.096, 5.694, -9.87], [-3.986, 5.638, -9.838], [-10.03, 2.86, -8.082], [-6.038, 2.832, -8.06], [-14.007, 2.765, -8.056], [-1.998, 2.834, -8.018], [-12.055, 4.403, -8.057], [-8.02, 4.427, -8.092], [-16.015, 4.334, -7.969], [-4.012, 4.337, -7.895], [-12.035, 0.0, -6.018], [-14.041, 1.294, -6.018], [-8.024, 0.0, -6.018], [-10.03, 1.294, -6.018], [-4.012, 0.0, -6.018], [-6.018, 1.294, -6.018], [-16.047, 0.0, -6.018], [-2.006, 1.294, -6.018], [-14.041, 2.846, -4.012], [-10.03, 2.846, -4.012], [-6.018, 2.846, -4.012], [-2.006, 2.846, -4.012], [-12.035, 4.398, -4.012], [-8.024, 4.398, -4.012], [-4.012, 4.398, -4.012], [-16.047, 4.398, -4.012], [-12.035, 0.0, -2.006], [-14.041, 1.294, -2.006], [-8.024, 0.0, -2.006], [-10.03, 1.294, -2.006], [-4.012, 0.0, -2.006], [-6.018, 1.294, -2.006], [-16.047, 0.0, -2.006], [-2.006, 1.294, -2.006], [-14.041, 2.846, 0.0], [-10.03, 2.846, 0.0], [-6.018, 2.846, 0.0], [-2.006, 2.846, 0.0], [-12.035, 4.398, 0.0], [-8.024, 4.398, 0.0], [-4.012, 4.398, 0.0], [-16.047, 4.398, 0.0], [-12.035, 0.0, 2.006], [-14.041, 1.294, 2.006], [-8.024, 0.0, 2.006], [-10.03, 1.294, 2.006], [-4.012, 0.0, 2.006], [-6.018, 1.294, 2.006], [-16.047, 0.0, 2.006], [-2.006, 1.294, 2.006], [-14.041, 2.846, 4.012], [-10.03, 2.846, 4.012], [-6.018, 2.846, 4.012], [-2.006, 2.846, 4.012], [-12.035, 4.398, 4.012], [-8.024, 4.398, 4.012], [-4.012, 4.398, 4.012], [-16.047, 4.398, 4.012], [-12.035, 0.0, 6.018], [-14.041, 1.294, 6.018], [-8.024, 0.0, 6.018], [-10.03, 1.294, 6.018], [-4.012, 0.0, 6.018], [-6.018, 1.294, 6.018], [-16.047, 0.0, 6.018], [-2.006, 1.294, 6.018], [-4.006, 4.388, 7.983], [-8.057, 4.39, 8.018], [-12.036, 4.386, 8.036], [-16.032, 4.403, 8.032], [-6.042, 2.862, 8.019], [-1.98, 2.86, 8.032], [-14.032, 2.83, 8.046], [-10.055, 2.801, 8.075], [-3.983, 5.766, 9.913], [-8.044, 5.669, 10.036], [-16.035, 5.681, 10.054], [-12.086, 5.584, 10.113], [-6.029, 1.302, 10.014], [-14.039, 1.273, 10.04], [-1.963, 1.347, 10.08], [-10.078, 1.238, 10.1], [-3.959, 4.482, 11.855], [-8.049, 4.395, 12.036], [-5.986, 2.958, 11.945], [-10.081, 2.822, 12.107], [-16.002, 4.469, 12.134], [-12.154, 4.339, 12.198], [-2.051, 2.848, 12.15], [-14.136, 2.662, 12.203], [-15.281, 0.55, 13.698], [-3.783, 5.822, 13.794], [-5.512, 1.656, 14.047], [-7.551, 5.799, 14.204], [-9.922, 1.2, 14.243], [-12.42, 0.359, 14.307], [-1.624, 1.618, 14.538], [-1.235, 4.502, 14.785], [-10.043, 4.498, 15.079], [-14.466, 4.561, 15.616], [-7.791, 3.96, 15.98], [-13.095, 2.446, 15.872], [-3.801, 4.307, 15.831], [-15.668, 1.871, 16.462], [-10.547, 2.12, 16.565], [-5.473, 2.083, 16.527], [-2.151, 0.542, 17.029], [-7.673, 0.492, 17.156], [-13.016, 0.382, 17.202], [-0.083, 4.763, 17.541], [-5.479, 4.882, 17.616], [-10.812, 4.926, 17.588], [-8.008, 3.29, 18.41], [-2.584, 3.313, 18.15], [-13.327, 3.266, 18.373], [-3.894, 0.854, 18.877], [-14.667, 0.774, 19.025], [-9.336, 0.771, 18.992], [-10.674, 2.994, 19.259], [-5.297, 2.96, 19.274], [-15.991, 2.936, 19.232], [-6.647, 0.421, 19.969], [-1.281, 0.402, 19.964], [-12.028, 0.421, 19.987], [-9.112, 4.638, 20.714], [-3.749, 4.655, 20.549], [-14.461, 4.596, 20.698], [-6.991, 3.197, 21.093], [-1.659, 3.221, 21.012], [-12.318, 3.252, 21.101], [-9.437, 1.746, 21.718], [-4.077, 1.707, 21.706], [-14.799, 1.72, 21.713], [-5.415, 4.84, 22.403], [-0.102, 4.881, 22.486], [-10.805, 4.875, 22.505], [-12.127, 1.36, 22.701], [-6.757, 1.336, 22.73], [-1.422, 1.34, 22.697], [-8.101, 4.5, 23.51], [-2.764, 4.484, 23.452], [-13.478, 4.483, 23.538], [-10.551, 3.042, 24.202], [-5.208, 2.999, 24.131], [-15.972, 2.979, 24.086], [-8.489, 1.592, 24.484], [-3.052, 1.552, 24.573], [-13.796, 1.598, 24.502], [-10.975, 5.929, 25.119], [-5.513, 5.874, 25.016], [-0.272, 5.821, 25.272]]}}, {"contact_face": "(110)", "contact_strains_percent": [2.0, -2.2], "area_angstrom2": 91.3, "formula": "Al24Ga39In24P51Sc24", "electron_barrier_eV": 0.99, "hole_barrier_eV": 1.24, "interface_energy_J_per_m2": 0.6, "rough_electron_barriers_at_the_semiconductors_upper_and_lower_faces_from_the_field_in_its_middle_eV": [0.92, 1.06], "k_mesh": [4, 2, 1], "largest_force_eV_per_angstrom": 0.053, "relaxation_settled": true, "thickest_mixed_layer_angstrom": 2.2, "contact_atoms": 63, "contact_atoms_over_3.6_angstrom_from_the_semiconductors": 36, "structure_from_the_learned_potential": {"lattice_angstrom": [[-8.024, 0.0, 0.0], [-4.012, -11.384, 0.0], [0.181, -3.907, 37.533]], "species": ["Ga", "Ga", "Ga", "Ga", "Ga", "Ga", "Sc", "Sc", "Sc", "Ga", "Ga", "Ga", "In", "Ga", "Sc", "Sc", "Sc", "P", "P", "Ga", "P", "P", "P", "P", "Al", "Al", "P", "Al", "Al", "In", "In", "In", "In", "P", "P", "P", "P", "Al", "P", "Al", "P", "Al", "P", "Al", "P", "In", "In", "In", "In", "P", "P", "P", "P", "Al", "P", "Al", "P", "Al", "P", "Al", "P", "In", "In", "In", "In", "P", "P", "P", "P", "Al", "P", "Al", "P", "Al", "P", "Al", "P", "In", "In", "In", "In", "P", "P", "P", "P", "Al", "P", "Al", "P", "Al", "P", "Al", "P", "P", "P", "P", "P", "In", "In", "In", "In", "Al", "P", "Al", "Al", "Al", "P", "P", "P", "P", "P", "In", "In", "P", "P", "Sc", "Sc", "Sc", "Ga", "Ga", "Ga", "Ga", "Ga", "Sc", "Sc", "In", "Sc", "Ga", "Ga", "Ga", "Ga", "Ga", "Sc", "Sc", "Sc", "Ga", "Ga", "Ga", "Ga", "Ga", "Ga", "Sc", "Sc", "Sc", "Ga", "Ga", "Ga", "Ga", "Ga", "Ga", "Sc", "Sc", "Sc", "Ga", "Ga", "Ga", "Ga", "Ga", "Ga", "Sc", "Sc", "Sc"], "cartesian_positions_angstrom": [[-7.993, -10.884, -15.337], [-5.696, -2.924, -15.011], [-4.532, -7.496, -15.018], [-8.262, -3.514, -14.903], [-9.692, -6.584, -14.949], [-5.484, -10.311, -14.892], [-10.412, -9.31, -14.581], [-6.457, -5.564, -14.259], [-2.3, -1.503, -13.907], [-5.512, -0.584, -13.774], [-8.529, -8.056, -13.195], [-7.916, 0.215, -13.134], [-3.942, -3.934, -13.14], [-3.484, -6.71, -12.68], [-9.277, -4.821, -12.528], [-5.66, -8.544, -12.491], [-6.529, -2.797, -12.192], [-7.294, -6.507, -11.95], [-4.281, -1.433, -11.992], [-10.606, -9.128, -11.932], [-0.68, -1.549, -11.781], [-6.11, -9.959, -10.255], [-1.88, -4.403, -10.081], [-5.879, -4.273, -10.085], [-4.045, 0.014, -10.074], [-3.901, -5.667, -10.046], [-10.176, -10.204, -9.956], [-0.25, -0.064, -9.94], [-7.834, -5.611, -9.8], [-6.017, -8.601, -8.101], [-2.007, -2.864, -8.048], [-5.961, -2.816, -8.023], [-10.066, -8.538, -8.031], [-4.036, -6.993, -8.057], [-3.973, -1.256, -8.041], [-8.01, -7.05, -7.962], [-8.034, -1.335, -7.961], [-8.024, -5.692, -6.018], [-10.03, -10.09, -6.018], [-4.012, -5.692, -6.018], [-6.018, -10.09, -6.018], [-4.012, 0.0, -6.018], [-6.018, -4.398, -6.018], [-8.024, 0.0, -6.018], [-2.006, -4.398, -6.018], [-10.03, -8.538, -4.012], [-6.018, -8.538, -4.012], [-6.018, -2.846, -4.012], [-2.006, -2.846, -4.012], [-8.024, -6.986, -4.012], [-4.012, -6.986, -4.012], [-4.012, -1.294, -4.012], [-8.024, -1.294, -4.012], [-8.024, -5.692, -2.006], [-10.03, -10.09, -2.006], [-4.012, -5.692, -2.006], [-6.018, -10.09, -2.006], [-4.012, 0.0, -2.006], [-6.018, -4.398, -2.006], [-8.024, 0.0, -2.006], [-2.006, -4.398, -2.006], [-10.03, -8.538, 0.0], [-6.018, -8.538, 0.0], [-6.018, -2.846, 0.0], [-2.006, -2.846, 0.0], [-8.024, -6.986, 0.0], [-4.012, -6.986, 0.0], [-4.012, -1.294, 0.0], [-8.024, -1.294, 0.0], [-8.024, -5.692, 2.006], [-10.03, -10.09, 2.006], [-4.012, -5.692, 2.006], [-6.018, -10.09, 2.006], [-4.012, 0.0, 2.006], [-6.018, -4.398, 2.006], [-8.024, 0.0, 2.006], [-2.006, -4.398, 2.006], [-10.03, -8.538, 4.012], [-6.018, -8.538, 4.012], [-6.018, -2.846, 4.012], [-2.006, -2.846, 4.012], [-8.024, -6.986, 4.012], [-4.012, -6.986, 4.012], [-4.012, -1.294, 4.012], [-8.024, -1.294, 4.012], [-8.024, -5.692, 6.018], [-10.03, -10.09, 6.018], [-4.012, -5.692, 6.018], [-6.018, -10.09, 6.018], [-4.012, 0.0, 6.018], [-6.018, -4.398, 6.018], [-8.024, 0.0, 6.018], [-2.006, -4.398, 6.018], [-4.037, -7.1, 7.893], [-4.052, -1.29, 8.002], [-8.022, -7.024, 8.028], [-7.992, -1.263, 8.055], [-1.998, -2.772, 8.005], [-6.052, -8.582, 8.019], [-6.036, -2.899, 8.1], [-10.026, -8.592, 8.104], [-4.066, -5.707, 9.753], [-1.991, -4.534, 9.797], [-4.127, 0.044, 9.958], [-7.944, -5.7, 10.011], [-7.947, 0.005, 10.074], [-6.034, -10.165, 10.104], [-5.998, -4.336, 10.196], [-10.04, -9.961, 10.283], [-3.814, -6.948, 11.702], [-4.0, -1.516, 11.699], [-5.901, -8.28, 11.862], [-2.799, -3.806, 12.012], [-8.076, -6.898, 12.095], [-7.818, -1.117, 12.219], [-5.984, -2.978, 12.543], [-9.988, -8.574, 12.589], [-6.036, -11.128, 12.765], [-4.844, -5.504, 13.347], [-1.17, -2.45, 13.592], [-7.528, -5.202, 13.767], [-3.813, -1.452, 14.031], [-4.282, -9.122, 14.044], [-7.219, -0.357, 14.693], [-6.974, -7.857, 14.672], [-8.355, -10.366, 14.803], [-2.98, -4.166, 14.923], [-3.857, -6.86, 15.26], [-7.829, -3.114, 15.471], [-9.254, -6.3, 15.509], [-5.371, -2.516, 15.601], [-5.638, -10.276, 15.714], [-6.042, -5.268, 16.298], [-2.079, -1.499, 16.373], [-10.296, -8.934, 16.401], [-9.346, -4.175, 17.162], [-5.409, -0.244, 17.035], [-5.344, -7.949, 17.048], [-7.918, -7.372, 17.367], [-3.942, -3.567, 17.447], [-7.947, 0.215, 17.391], [-3.106, -6.286, 18.109], [-7.096, -2.502, 18.079], [-7.158, -10.062, 18.095], [-3.92, -8.977, 18.847], [-7.921, -5.252, 18.874], [-3.891, -1.31, 18.735], [-5.381, -4.729, 19.121], [-1.369, -0.84, 19.138], [-9.37, -8.403, 19.136], [-6.181, -7.368, 19.863], [-2.138, -3.557, 19.853], [-10.221, -11.141, 19.878], [-9.353, -6.244, 20.728], [-5.315, -2.47, 20.41], [-5.365, -10.047, 20.599], [-7.948, -9.488, 20.879], [-3.888, -5.726, 20.911], [-7.921, -2.016, 20.736], [-3.087, -8.378, 21.528], [-7.12, -4.631, 21.528], [-3.196, -0.758, 21.553]]}, "structure_relaxed_in_r2scan": {"lattice_angstrom": [[-8.024, 0.0, 0.0], [-4.012, -11.384, 0.0], [0.199, -3.912, 37.535]], "species": ["Ga", "Ga", "Ga", "Ga", "Ga", "Ga", "Sc", "Sc", "Sc", "Ga", "Ga", "Ga", "In", "Ga", "Sc", "Sc", "Sc", "P", "P", "Ga", "P", "P", "P", "P", "Al", "Al", "P", "Al", "Al", "In", "In", "In", "In", "P", "P", "P", "P", "Al", "P", "Al", "P", "Al", "P", "Al", "P", "In", "In", "In", "In", "P", "P", "P", "P", "Al", "P", "Al", "P", "Al", "P", "Al", "P", "In", "In", "In", "In", "P", "P", "P", "P", "Al", "P", "Al", "P", "Al", "P", "Al", "P", "In", "In", "In", "In", "P", "P", "P", "P", "Al", "P", "Al", "P", "Al", "P", "Al", "P", "P", "P", "P", "P", "In", "In", "In", "In", "Al", "P", "Al", "Al", "Al", "P", "P", "P", "P", "P", "In", "In", "P", "P", "Sc", "Sc", "Sc", "Ga", "Ga", "Ga", "Ga", "Ga", "Sc", "Sc", "In", "Sc", "Ga", "Ga", "Ga", "Ga", "Ga", "Sc", "Sc", "Sc", "Ga", "Ga", "Ga", "Ga", "Ga", "Ga", "Sc", "Sc", "Sc", "Ga", "Ga", "Ga", "Ga", "Ga", "Ga", "Sc", "Sc", "Sc", "Ga", "Ga", "Ga", "Ga", "Ga", "Ga", "Sc", "Sc", "Sc"], "cartesian_positions_angstrom": [[-7.979, -10.854, -15.282], [-5.667, -2.917, -14.991], [-4.486, -7.438, -15.06], [-8.24, -3.513, -14.918], [-9.75, -6.598, -14.948], [-5.454, -10.357, -14.908], [-10.465, -9.308, -14.563], [-6.466, -5.57, -14.24], [-2.334, -1.511, -13.914], [-5.496, -0.579, -13.737], [-8.514, -8.061, -13.229], [-7.892, 0.213, -13.132], [-3.958, -3.925, -13.073], [-3.525, -6.699, -12.703], [-9.267, -4.847, -12.555], [-5.668, -8.566, -12.516], [-6.544, -2.771, -12.171], [-7.307, -6.532, -11.941], [-4.279, -1.451, -11.951], [-10.574, -9.126, -11.923], [-0.706, -1.523, -11.778], [-6.108, -9.966, -10.247], [-1.903, -4.418, -10.098], [-5.9, -4.286, -10.084], [-4.043, 0.011, -10.058], [-3.919, -5.682, -10.056], [-10.175, -10.209, -9.945], [-0.244, -0.062, -9.941], [-7.85, -5.625, -9.809], [-6.018, -8.6, -8.097], [-2.003, -2.876, -8.055], [-5.958, -2.816, -8.028], [-10.072, -8.539, -8.03], [-4.041, -6.994, -8.053], [-3.965, -1.263, -8.031], [-8.016, -7.053, -7.961], [-8.035, -1.34, -7.962], [-8.024, -5.692, -6.018], [-10.03, -10.09, -6.018], [-4.012, -5.692, -6.018], [-6.018, -10.09, -6.018], [-4.012, 0.0, -6.018], [-6.018, -4.398, -6.018], [-8.024, 0.0, -6.018], [-2.006, -4.398, -6.018], [-10.03, -8.538, -4.012], [-6.018, -8.538, -4.012], [-6.018, -2.846, -4.012], [-2.006, -2.846, -4.012], [-8.024, -6.986, -4.012], [-4.012, -6.986, -4.012], [-4.012, -1.294, -4.012], [-8.024, -1.294, -4.012], [-8.024, -5.692, -2.006], [-10.03, -10.09, -2.006], [-4.012, -5.692, -2.006], [-6.018, -10.09, -2.006], [-4.012, 0.0, -2.006], [-6.018, -4.398, -2.006], [-8.024, 0.0, -2.006], [-2.006, -4.398, -2.006], [-10.03, -8.538, 0.0], [-6.018, -8.538, 0.0], [-6.018, -2.846, 0.0], [-2.006, -2.846, 0.0], [-8.024, -6.986, 0.0], [-4.012, -6.986, 0.0], [-4.012, -1.294, 0.0], [-8.024, -1.294, 0.0], [-8.024, -5.692, 2.006], [-10.03, -10.09, 2.006], [-4.012, -5.692, 2.006], [-6.018, -10.09, 2.006], [-4.012, 0.0, 2.006], [-6.018, -4.398, 2.006], [-8.024, 0.0, 2.006], [-2.006, -4.398, 2.006], [-10.03, -8.538, 4.012], [-6.018, -8.538, 4.012], [-6.018, -2.846, 4.012], [-2.006, -2.846, 4.012], [-8.024, -6.986, 4.012], [-4.012, -6.986, 4.012], [-4.012, -1.294, 4.012], [-8.024, -1.294, 4.012], [-8.024, -5.692, 6.018], [-10.03, -10.09, 6.018], [-4.012, -5.692, 6.018], [-6.018, -10.09, 6.018], [-4.012, 0.0, 6.018], [-6.018, -4.398, 6.018], [-8.024, 0.0, 6.018], [-2.006, -4.398, 6.018], [-4.031, -7.101, 7.894], [-4.051, -1.294, 7.998], [-8.014, -7.024, 8.027], [-7.99, -1.262, 8.049], [-1.992, -2.77, 8.004], [-6.046, -8.583, 8.026], [-6.035, -2.894, 8.093], [-10.014, -8.59, 8.1], [-4.043, -5.704, 9.749], [-1.973, -4.535, 9.784], [-4.131, 0.036, 9.961], [-7.938, -5.72, 10.025], [-7.942, 0.005, 10.068], [-6.038, -10.175, 10.096], [-5.988, -4.351, 10.176], [-10.04, -9.96, 10.27], [-3.823, -6.91, 11.724], [-3.996, -1.515, 11.707], [-5.872, -8.316, 11.863], [-2.803, -3.801, 11.994], [-8.046, -6.914, 12.108], [-7.801, -1.114, 12.207], [-5.984, -2.983, 12.498], [-10.002, -8.561, 12.577], [-6.015, -11.165, 12.786], [-4.861, -5.486, 13.387], [-1.12, -2.506, 13.558], [-7.563, -5.201, 13.783], [-3.839, -1.436, 14.055], [-4.257, -9.154, 14.035], [-7.199, -0.361, 14.695], [-6.949, -7.857, 14.672], [-8.381, -10.34, 14.748], [-2.98, -4.148, 14.899], [-3.892, -6.892, 15.265], [-7.843, -3.086, 15.505], [-9.302, -6.316, 15.528], [-5.368, -2.525, 15.61], [-5.649, -10.279, 15.703], [-6.052, -5.253, 16.331], [-2.081, -1.492, 16.353], [-10.326, -8.958, 16.409], [-9.389, -4.163, 17.17], [-5.369, -0.231, 17.038], [-5.407, -7.91, 17.108], [-7.95, -7.366, 17.38], [-3.927, -3.574, 17.439], [-7.932, 0.227, 17.387], [-3.094, -6.294, 18.137], [-7.092, -2.482, 18.072], [-7.139, -10.064, 18.125], [-3.919, -8.951, 18.863], [-7.929, -5.22, 18.886], [-3.882, -1.316, 18.76], [-5.364, -4.721, 19.128], [-1.372, -0.834, 19.128], [-9.366, -8.434, 19.145], [-6.201, -7.349, 19.899], [-2.137, -3.553, 19.878], [-10.222, -11.151, 19.89], [-9.326, -6.222, 20.759], [-5.297, -2.459, 20.449], [-5.349, -10.017, 20.615], [-7.943, -9.492, 20.921], [-3.866, -5.714, 20.933], [-7.929, -2.011, 20.728], [-3.056, -8.347, 21.574], [-7.074, -4.612, 21.52], [-3.162, -0.756, 21.55]]}}], "notes_on_the_results": {"notes": ["in cells 1 and 3 the two interfaces together are rich in the semiconductor's anions, as the search could choose among a face's endings and add atoms; a real contact with fewer to draw on could have another barrier", "in 3 of its 4 cells the two crystals have mixed, so the interface isn't abrupt: the barrier there is that of the mixed layer found, and not of the contact's own crystal and face, and the interface energy includes the heat of that reaction, as far as this thin cell and short search let it go", "the search could add or remove atoms at the chemical potentials given, as if from a reservoir, and the interface energy includes what that gained; had the two crystals been their only source, with pure elements left over or the alloy's proportions shifted, the same cells would give 1.03 J/m², or less if those elements reacted in turn"]}, "run_times": ["structure search with the learned potential PET-MAD, 5 runs (162 to 180 atoms): 496 to 651 s each on 16 vCPUs (AMD EPYC, Intel Xeon).", "r²SCAN relaxation in our DFT code, 4 runs (162 to 180 atoms): 121 to 143 s each on 16 vCPUs (AMD EPYC).", "r²SCAN single point in our DFT code (163 atoms): 829 s on 16 vCPUs (AMD EPYC).", "r²SCAN single point in our DFT code, 2 runs (162 to 175 atoms): 109 to 155 s each on 16 vCPUs (AMD EPYC, Intel Xeon).", "r²SCAN single point in our DFT code (180 atoms): 97 s on 60 vCPUs (AMD EPYC)."]}